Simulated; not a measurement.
{"formula": "RbFeTiS3", "space_group": "Cmcm", "property": "band gap", "method": {"name": "HSE06, without phonons or spin–orbit coupling", "program": "dft", "known_error": "In our tests on 44 magnetic insulators of 3d metals, HSE06 missed the measured gap, mostly an edge of absorption, by 0.7 eV on average, and was usually too wide."}, "notes": ["Whether the gap is direct is judged in the zone of the magnetic cell, which is twice as large as the crystal's primitive cell and folds its bands.", "HSE06 can open a false gap in a magnetic chalcogenide, pnictide or intermetallic compound of V, Cr, Fe, Co or Ni that is really a metal, or make a real gap far too wide: in one of our tests three times the measured one.", "The remaining notes are on the crystal's structure and ground state.", "r²SCAN's large moments can open a gap in a chalcogenide or pnictide of Fe, Co or Ni that is really a metal, as FeSe is, though a real gap may also be over twice as wide.", "r²SCAN can choose the wrong magnetic order, or give one to a crystal that really has none.", "r²SCAN puts the magnetic metals Cr, Fe and Co too low in energy beside many of their compounds, so this crystal's energy above the hull may be too high."], "caution": "Some of these results are doubtful; see the notes after them.", "structure": {"cell": {"a": 3.63, "b": 14.968, "c": 9.529}, "sites": [["Rb", "4c", 0, 0.255, 0.25], ["Fe", "4c", 0, 0.5286, 0.25], ["Ti", "4a", 0, 0, 0], ["S", "4c", 0, 0.9382, 0.25], ["S", "8f", 0, 0.3895, 0.5522]], "relaxed_in": "r²SCAN", "starting_structure": "a calculated one from the Alexandria database"}, "values": {"band_gap_eV": 1.08, "gap_type": "indirect", "least_direct_gap_eV": 1.11}, "ground_state": {"method": "r²SCAN", "program": "dft", "energy_above_hull_meV_per_atom": 1, "band_gap_eV": 0.15, "magnetic_order": "antiferromagnetic"}, "notes_on_the_results": {"notes": ["HSE06's state is the lower of two that were found with the d or f orbitals filled differently, by 26 meV per atom."]}, "run_times": {"this_property": ["HSE06 single point with band energies (24 atoms, 20 k-points, bands at 8 k-points, spin-polarised): 3.5 min on 16 vCPUs (Intel Xeon).", "HSE06 single point with band energies (24 atoms, 20 k-points, bands at 8 k-points, spin-polarised): 94 s on 32 vCPUs (Intel Xeon).", "PBEsol+U single point, 2 runs (24 atoms, 6 k-points, spin-polarised): 23 to 28 s each on 4 vCPUs (Intel Xeon).", "PBEsol+U search for the lowest filling of the orbitals (24 atoms, 6 k-points, spin-polarised, light settings): 4.7 min on 4 vCPUs (Intel Xeon).", "Together these used 2.1 vCPU-hours."]}}